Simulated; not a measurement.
{"film": "amorphous In–Ga–Zn oxide (In:Ga:Zn = 1:1:2)", "defect": "a proton", "series": "Protons in whole cells of amorphous In–Ga–Zn oxides, from film to film", "method": "Plane-wave PAW DFT in our DFT code, at the one k-point (¼, ¼, ¼) and at the film's own fixed lattice. r²SCAN found the structures, with the middle of a smooth cutoff at 330 eV in the searches and then at 540 eV. HSE06, DD-PBE0 and HISS are single points at those structures, at 510 eV. DD-PBE0 has 1/ε∞ = 0.28 of exact exchange, by the film's calculated ε∞, and HISS is a double range-separated hybrid. An even number of electrons was relaxed without spin, and then tested for a lower magnetic state in r²SCAN, but not in the hybrids. \"HSE06, relaxed\" has each structure converged again in HSE06. The search alone was at the k-point (½, ½, ½). A site is named by the metals about its O in the perfect film. The proton was relaxed from three starts on every O, and from more on the lower ones, with no anneal of the film. The hydride was relaxed in holes throughout the cell, and again about the lowest. A minimum or a hop wasn't kept if its atoms that move over 0.5 Å are 20 or more, and form a chain across the cell, and so join their own images. A glass can relax for good when it's disturbed. So at low or limiting minima the defect was undone and the film relaxed, and any gain of over 0.05 eV was added back there, and at each minimum that is nearer to that film than to the first. That test can miss a gain, so a low site may still owe some of its depth to one. It can also find a gain that a form hadn't taken, which puts that form too high. At −1, H was also searched throughout the cell as a hydroxyl beside two electrons that metals trap, mostly by drawing two metals together as the O between them made way. That search was at (¼, ¼, ¼), and passed over any form whose undoing left the glass itself lower. Each such form has its own correction for images. It had no hops, so how fast it arises is unknown. Hops between those minima were then tried in rounds, the likeliest to carry the flow first, by nudged elastic bands or from guessed saddles, and each saddle was converged and relaxed down both sides. It gets the lesser of their gains, and lies no lower than either. A converged elastic band also joins its own ends, at its top, and a low one that failed to was run longer, with twice the images. A band can step over a narrow saddle or a gain, or pass through a minimum or a hop that spans the cell, and so may join its ends too low. The search paired only minima whose O lie within 3.5 Å in the perfect film, and tried at most two hops between two O. But the film can shift two O together, so a last stage also allowed pairs whose O lie further apart, and any hop that was guessed to be low. It tried those that were likely to lower the way across, in up to six rounds. The long-range barrier is the top of the lowest way that was found from a site to its own periodic image, over the cell's lowest site, without the zero-point energy. The diffusivity D is that of one defect in equilibrium on the whole periodic network, as the mean of three axes. The search aims at the lowest way in any direction, so D is often that of one channel, which repeats from cell to cell. Rates are from harmonic transition-state theory with quantum modes and no thermal expansion, times Skodje and Truhlar's tunnelling factor for a parabolic barrier. A prefactor is one saddle's rate divided by exp(−barrier/kT), so it includes the zero-point energy, which the barrier leaves out. Every method's rate has r²SCAN's prefactor, in which any other mode within 15 cm⁻¹ of zero counts as 15. The modes are the whole cell's, at the search's settings. A site's share of the time includes its vibrations' free energy, and a rate from the lowest site counts only for that site's share. Only the sites and saddles that matter most were converged at 540 eV, and have their own hybrids and modes. The rest keep the search's energies, moved as those moved on average, though a hybrid can reorder them by a few tenths of an eV. A linear fit of ours, of the hybrids' energies to interatomic distances, then picked any further minima of charge +1 that a hybrid might put under the lowest, and up to three of those were converged too. One was passed over if it lay in another relaxed film, or if its own or a neighbour's undoing showed a gain in r²SCAN, or by that fit one of over half its depth in a hybrid. No value is the fit's. It also picked saddles to converge, where their assumed heights made a hybrid's way across seem too low or too high. A step's free energy is never taken as lower than that of either end. Where unconverged minima more than halved D in that way, the weightiest were converged too. A missed hop would make D too low, and a missed deeper site too high. A real film also has rarer and deeper sites than one cell, and other defects that trap, so fewer defects should move more slowly there. A formation energy has the Fermi level at the same method's conduction edge, with the atoms at rest, counts O from ½O₂ and H from ½H₂, and has Kumagai and Oba's correction for a charge's images, as the mean over the cell's converged structures at that charge. The level is the Fermi level at which the lowest forms that were found at the two charges tie, wherever they lie in the cell. It's counted from that edge, so one in the gap is negative. D at the edge is for the Fermi level at the conduction edge, if the proton freely becomes the cell's lowest hydride or, where that was searched, its lowest hydroxyl beside two trapped electrons, which are assumed not to move. It counts H's own three modes in each. A hydride can in fact hop, which may raise it by several decades where the (+1/−1) level is in the gap, while a lower form at −1 would lower it. In, Ga and Zn count as bonded to O within 2.65, 2.35 and 2.5 Å, and to H within 2.45, 2.2 and 2.25. A bond to O is broken or made if it passes that by 0.15 Å on both sides.", "film's_making": "The film is modelled by 8 cubic, periodic and stoichiometric cells of 162 atoms, with no surface and no hydrogen of their own. A learned potential cooled each from a melt, at 30 K/ps from 1,900 to 700 K, at no pressure. Most compositions were cooled more slowly, but those like this one then tend to crystallise. r²SCAN relaxed the cells to zero pressure, though a cube keeps a shear stress of about 1 GPa, and aged them: it put a vacancy (neutral, and +2) or a proton at each O, or a hydride beside each metal atom, relaxed, undid that and relaxed again, and kept any form that was over 0.04 eV lower with no O–O or metal–metal bond. A wider search can still find lower ones. A sputtered or ALD film isn't made so, and its structure may differ.", "known_errors": "In six cells of different compositions, r²SCAN's search went on with more starts at every O and about 70% more hops, but within its limits on which minima it pairs. That moved the barrier by at most 0.04 eV (3%), and D at 300 °C by at most 0.4 of a decade. An anneal by a learned potential, of 32 ps at up to 900 K, then led to a deeper site in two, by 0.12 and 0.18 eV (9 and 15% of the barrier, and about a decade in D), or in all six, by up to 0.5, if changes that span the cell count. In 14 cells the lowest site and the two weightiest saddles were converged again in a cell eight times as large, in r²SCAN at the lower cutoff and with no new search. The heights of 27 saddles moved by 0.12 eV (root mean square; 9% of the mean barrier), and by up to 0.3, while 1 didn't converge. None of those cells was of lowered density. Some of a site's depth in a hybrid may be a gain of the film's that r²SCAN lacks. The remaining tests were of single hops in such films. At the full cutoff and with opposite finite differences, 12 hops' r²SCAN prefactors moved by 0.08 of a decade (root mean square; 20%), but the harmonic approximation itself wasn't tested. At the same structures, 31 r²SCAN barriers differed in VASP by 0.05 eV (root mean square; 6%). Against the RPA at the same structures, 36 barriers of defects with H were on average 12% lower in r²SCAN, and 7 to 8% in HSE06 and DD-PBE0, while HISS's scattered by 12%. For 24 of bare vacancies, the root mean square difference was 5% in HSE06 and DD-PBE0, 10% in r²SCAN and 14% in HISS.", "lab_check": "For H⁺ in crystalline In₂O₃, HSE06's diffusivity at 450 °C was 6 times the measured one, within our bar of 30 times, but its activation energy was 44% (0.21 eV) too high, which misses our bar of 25%. In amorphous InGaZnO₄, HSE06's diffusivity (a geometric mean of eight cells) was off from four measured ones by a factor of 12 (from the logarithms' root mean square), within the bar of 30, being about 12 times too low at 100 °C and 19 times too high at 400. Its activation energy was 54% (0.44 eV) over the slope through those four, which misses the bar of 25%, and the other methods' were 46 to 68% over. The search was widened after the first comparison, in which HSE06 had a factor of 14 and 61%. The four are from one study, by way of a later paper's figure, of films rich in H whose ratio we took to be 1:1:1, and don't lie on one line: deuterium's slope up to 200 °C is 0.89 eV, and H's from 300 °C is 1.29. In crystalline ZnO, where we set no bar as measured slopes disagree, HSE06's diffusivity at 300 °C was about 85 times two measured ones, which traps may lower. Models of films' anneals and transistors' drift that were built on like calculations have missed their tests against measurements.", "cell": {"name": "cell 6", "atoms": "In18 Ga18 Zn36 O90", "side_Å": 12.8, "film's_density_g/cm³": 5.67, "defects_per_cm³": "5e+20"}, "search": "408 relaxations and 370 tried hops (10 of them in the last stage) gave 360 minima and 293 saddles that were kept. Of those, 4 sites and 9 tops were converged at 540 eV and kept, which in r²SCAN at 300 °C have 93% of the defect's time and 90% of the resistance. The main ones are given.", "lowest_sites": [{"site": "O 108 (Ga2Zn)", "hydrogen": [{"nearest_O_Å": 0.993, "next_O_Å": 1.74, "between_those_O_Å": 2.71, "nearest_O's_metals": "Ga at 1.89 Å (4 O), Ga at 1.93 Å (4 O)", "Bader_charge_e": 0.63}], "film's_change": {"furthest_move": "Zn by 0.95 Å", "move_over_0.5_Å": "2 Zn and 2 O", "bonds_broken": "3 Zn–O", "bonds_made": "2 Zn–O"}, "over_the_lowest_eV": {"r²SCAN": 0.0, "HSE06": 0.0, "DD-PBE0": 0.0, "HISS": 0.0, "HSE06, relaxed": 0.0}, "share_of_the_defect's_time_in_r²SCAN": {"100 °C": "40%", "400 °C": "26%"}}, {"site": "O 108 (Ga2Zn)", "hydrogen": [{"nearest_O_Å": 0.989, "next_O_Å": 1.8, "between_those_O_Å": 2.77, "nearest_O's_metals": "Ga at 1.89 Å (4 O), Ga at 1.93 Å (4 O)", "Bader_charge_e": 0.62}], "film's_change": {"furthest_move": "Zn by 0.67 Å", "move_over_0.5_Å": "2 Zn and 2 O", "bonds_broken": "3 Zn–O", "bonds_made": "2 Zn–O"}, "over_the_lowest_eV": {"r²SCAN": 0.03, "HSE06": 0.0, "DD-PBE0": 0.01, "HISS": 0.01, "HSE06, relaxed": 0.01}, "share_of_the_defect's_time_in_r²SCAN": {"100 °C": "25%", "400 °C": "22%"}}], "lowest_way_across_in_r²SCAN": {"steps": 18, "sites": "O 109 (In2GaZn), O 89 (InGaZn2), O 77 (InZn2), O 137 (GaZn2), O 153 (InGa2), O 140 (InGaZn), O 109 (In2GaZn)"}, "limiting_steps": [{"step": "the proton moves to another O", "top": "a saddle", "sites": ["InGaZn", "In2GaZn"], "H_moves_Å": 1.52, "film's_change": {"furthest_move": "In by 0.52 Å", "move_over_0.5_Å": "1 In", "bonds_made": "1 In–O"}, "hydrogen": [{"nearest_O_Å": 1.164, "next_O_Å": 1.29, "between_those_O_Å": 2.44, "nearest_O's_metals": "Ga at 1.85 Å (4 O), Zn at 1.89 Å (4 O)", "Bader_charge_e": 0.61}], "atoms_within_3.5_Å_of_the_moving_H_xyz": "H 0.00 0.00 0.00; O 0.28 1.05 -0.42; O -0.47 -1.09 0.50; Zn 1.07 1.46 1.25; In -1.49 -1.11 -1.35; Ga -0.96 -0.83 2.30; Zn 2.03 -1.19 -1.35; O 0.33 -1.87 -2.03; Ga 0.92 1.81 -1.98; O -0.12 0.77 2.73; O 2.41 -1.67 0.42; O -3.20 -0.18 -0.53; O 1.89 0.35 -2.65; In 1.02 -3.14 1.00", "imaginary_wavenumber_cm⁻¹": 725, "over_the_lowest_site_eV": {"r²SCAN": 1.28, "HSE06": 1.24, "DD-PBE0": 1.24, "HISS": 1.25, "HSE06, relaxed": 1.22}, "prefactor_from_r²SCAN's_lowest_site_THz": {"100 °C": 380.0, "200 °C": 190.0, "300 °C": 130.0, "400 °C": 95.0}, "share_of_the_network's_resistance_in_r²SCAN": {"100 °C": "46%", "400 °C": "36%"}, "sets_the_barrier_in": ["r²SCAN", "HSE06", "DD-PBE0", "HISS", "HSE06, relaxed"]}, {"step": "the proton turns on its O", "top": "a saddle", "sites": ["InGaZn"], "H_moves_Å": 1.69, "film's_change": {"furthest_move": "Zn by 1.35 Å", "move_over_0.5_Å": "1 Zn", "bonds_broken": "2 Zn–O", "bonds_made": "1 Zn–O"}, "hydrogen": [{"nearest_O_Å": 0.969, "next_O_Å": 2.14, "between_those_O_Å": 3.02, "nearest_O's_metals": "Ga at 1.87 Å (4 O), Zn at 1.91 Å (4 O)", "Bader_charge_e": 0.57}], "atoms_within_3.5_Å_of_the_moving_H_xyz": "H 0.00 0.00 0.00; O 0.46 0.85 -0.03; O -0.35 -1.89 0.93; Zn 1.24 0.81 1.70; In -1.32 -1.82 -0.90; Ga 1.20 1.33 -1.69; O 2.03 -0.25 -2.20; Zn 2.20 -1.83 -0.94; O 0.50 -2.50 -1.62; O -0.02 0.14 3.08; O -3.02 -0.79 -0.11; Ga -0.84 -1.50 2.67; O -0.28 1.66 -2.79; O -2.17 1.73 1.70; O -1.53 -0.96 -2.87; O 0.53 2.72 2.13", "imaginary_wavenumber_cm⁻¹": 266, "over_the_lowest_site_eV": {"r²SCAN": 1.2, "HSE06": 1.15, "DD-PBE0": 1.14, "HISS": 1.12, "HSE06, relaxed": 1.14}, "prefactor_from_r²SCAN's_lowest_site_THz": {"100 °C": 27.0, "200 °C": 28.0, "300 °C": 29.0, "400 °C": 30.0}, "share_of_the_network's_resistance_in_r²SCAN": {"100 °C": "43%", "400 °C": "26%"}}, {"step": "the proton turns on its O", "top": "a saddle", "sites": ["In2GaZn"], "H_moves_Å": 2.32, "film's_change": {"furthest_move": "O by 0.46 Å"}, "hydrogen": [{"nearest_O_Å": 0.96, "next_O_Å": 2.33, "between_those_O_Å": 2.86, "nearest_O's_metals": "Ga at 1.90 Å (4 O), In at 2.13 Å (5 O)", "Bader_charge_e": 0.53}], "atoms_within_3.5_Å_of_the_moving_H_xyz": "H 0.00 0.00 0.00; O -0.79 0.49 0.24; In 1.47 -1.64 0.74; O 0.51 0.06 -2.28; Ga -0.80 0.85 2.11; In -0.96 1.48 -1.65; O 0.20 -0.66 2.46; O 2.58 0.03 0.08; O -0.29 -2.84 0.49; Zn 2.28 0.62 -1.69; O 0.43 2.96 -0.99; Zn 1.17 3.00 0.73; Zn -1.52 -2.77 -1.09; O -2.16 -1.22 -2.26; O 0.07 2.47 2.32", "imaginary_wavenumber_cm⁻¹": 374, "over_the_lowest_site_eV": {"r²SCAN": 1.14, "HSE06": 1.04, "DD-PBE0": 1.03, "HISS": 0.99, "HSE06, relaxed": 1.04}, "prefactor_from_r²SCAN's_lowest_site_THz": {"100 °C": 18.0, "200 °C": 18.0, "300 °C": 19.0, "400 °C": 20.0}, "share_of_the_network's_resistance_in_r²SCAN": {"100 °C": "10%", "400 °C": "12%"}}], "long-range_barrier_eV": {"r²SCAN": 1.28, "HSE06": 1.24, "DD-PBE0": 1.24, "HISS": 1.25, "HSE06, relaxed": 1.22}, "its_range_across_methods": {"eV": 0.06, "percent_of_their_mean": 5}, "that_barrier_plus_the_lowest_site's_formation_energy_eV": {"r²SCAN": 0.04, "HSE06": 0.19, "DD-PBE0": 0.59, "HISS": 0.48, "HSE06, relaxed": 0.2}, "level_(+1/−1)_between_the_lowest_forms,_with_H⁻_alone_at_−1,_from_the_conduction_edge_eV": {"r²SCAN": 0.95, "HSE06": 0.78, "DD-PBE0": 0.37, "HISS": 0.45, "HSE06, relaxed": 0.75}, "that_level_with_the_lower_of_H⁻_and_a_hydroxyl_beside_two_trapped_electrons_eV": {"r²SCAN": 0.76, "HSE06": 0.53, "DD-PBE0": 0.13, "HISS": 0.24, "HSE06, relaxed": 0.5}, "methods_agree_on_that_one's_sign": true, "diffusivity": {"100 °C": {"log10_of_D_in_cm²/s": {"r²SCAN": -17.7, "HSE06": -16.9, "DD-PBE0": -16.9, "HISS": -17.0, "HSE06, relaxed": -16.7}, "range_in_decades": 1.0, "log10_of_D_at_the_edge": "the same", "proton's_over_deuteron's_in_r²SCAN": 2.1}, "200 °C": {"log10_of_D_in_cm²/s": {"r²SCAN": -14.4, "HSE06": -13.7, "DD-PBE0": -13.7, "HISS": -13.7, "HSE06, relaxed": -13.6}, "range_in_decades": 0.9, "log10_of_D_at_the_edge": "the same", "proton's_over_deuteron's_in_r²SCAN": 1.9}, "300 °C": {"log10_of_D_in_cm²/s": {"r²SCAN": -12.2, "HSE06": -11.6, "DD-PBE0": -11.6, "HISS": -11.6, "HSE06, relaxed": -11.5}, "range_in_decades": 0.7, "log10_of_D_at_the_edge": "the same", "proton's_over_deuteron's_in_r²SCAN": 1.7}, "400 °C": {"log10_of_D_in_cm²/s": {"r²SCAN": -10.7, "HSE06": -10.2, "DD-PBE0": -10.1, "HISS": -10.2, "HSE06, relaxed": -10.1}, "range_in_decades": 0.6, "log10_of_D_at_the_edge": "the same", "proton's_over_deuteron's_in_r²SCAN": 1.6}}, "Arrhenius_fit_of_D": {"activation_energy_eV": {"r²SCAN": 1.17, "HSE06": 1.13, "DD-PBE0": 1.13, "HISS": 1.14, "HSE06, relaxed": 1.1}, "log10_of_D0_in_cm²/s": {"r²SCAN": -1.9, "HSE06": -1.7, "DD-PBE0": -1.7, "HISS": -1.7, "HSE06, relaxed": -1.8}}, "notes": ["The defect was undone at 42 minima of charge +1, and the film gained under 0.05 eV at each."], "run_times": ["rough r²SCAN relaxations of a search, in our DFT code, 37 runs (162 atoms): 38 to 234 s each on 4 vCPUs (AMD EPYC, Intel Xeon).", "rough r²SCAN searches for saddles, from guesses or nudged elastic bands, with their descents, in our DFT code, 120 runs (163 atoms): 736 to 3,836 s each on 4 vCPUs (AMD EPYC, Intel Xeon).", "rough r²SCAN searches for saddles, from guesses or nudged elastic bands, with their descents, in our DFT code, 10 runs (163 atoms): 139 to 402 s each on 8 vCPUs (AMD EPYC, Intel Xeon).", "rough r²SCAN relaxations of a search, in our DFT code, 11 runs (162 atoms): 41 to 154 s each on 8 vCPUs (AMD EPYC, Intel Xeon).", "r²SCAN relaxation and single point, in our DFT code, 4 runs (163 atoms): 13 to 16 s each on one H200.", "single points in HSE06, DD-PBE0, HISS, with the search for lower states, in our DFT code, 11 runs (163 atoms): 37 to 65 s each on one H200.", "HSE06 relaxation and single point, in our DFT code, 4 runs (163 atoms): 20 to 24 s each on one H200.", "the whole cell's rough r²SCAN force constants, by finite differences, in our DFT code, 12 runs (163 atoms): 117 to 161 s each on one H200.", "r²SCAN saddle search and single point, in our DFT code, 9 runs (163 atoms): 13 to 21 s each on one H200.", "single points in HSE06, DD-PBE0, HISS, with the search for lower states, in our DFT code, 2 runs (163 atoms): 39 to 46 s each on one H100.", "HSE06 saddle search and single point, in our DFT code, 8 runs (163 atoms): 28 to 38 s each on one H200.", "HSE06 saddle search and single point, in our DFT code (163 atoms): 29 s on one H100.", "the whole cell's rough r²SCAN force constants, by finite differences, in our DFT code (163 atoms): 139 s on one H100.", "the molecule H₂ in each method, in our DFT code (2 atoms): 43 s on one H200."]}